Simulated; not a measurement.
{"formula": "PtP2", "space_group": "Pa-3", "property": "electronic permittivity and Born charges", "method": {"name": "HSE06 perturbation theory, with the ions held, on the structure from r²SCAN", "program": "dft", "known_error": "In our tests of HSE06 on 19 crystals without moments, the electronic permittivity was typically 2% from the measured one, and at worst 35% too low."}, "notes": ["The indices and the reflectance, at normal incidence, hold well below the gap and above the vibrations, and the polarisability is by Clausius and Mossotti's relation.", "Tensors have x along a and y in the plane of a and b, and a Born tensor is that of the atom at its site's listed position, with a row for each direction of the field.", "The structure's stability wasn't tested in HSE06.", "The values leave out spin–orbit coupling.", "The remaining notes are on the crystal's structure and ground state.", "The gap in r²SCAN is typically 20 to 30% too narrow, by our tests."], "caution": "Some of these results are doubtful; see the notes after them.", "structure": {"cell": {"a": 5.725}, "sites": [["Pt", "4a", 0, 0, 0], ["P", "8c", 0.3901, 0.3901, 0.3901]], "relaxed_in": "r²SCAN", "starting_structure": "a measured one from the Crystallography Open Database"}, "values": {"electronic_permittivity": 16.2, "refractive_index": 4.02, "principal_refractive_indices": [4.023, 4.023, 4.023], "birefringence": 0.0, "reflectance_below_the_gap": 0.362, "electronic_polarisability_Å3_per_formula_unit": 9.35, "electronic_permittivity_tensor": [[16.2, 0, 0], [0, 16.2, 0], [0, 0, 16.2]], "born_charges_e": [{"site": "Pt", "mean": -3.24, "tensor": [[-3.24, -0.46, -0.51], [-0.51, -3.24, -0.46], [-0.46, -0.51, -3.24]]}, {"site": "P", "mean": 1.62, "tensor": [[1.62, 0.38, 0.23], [0.23, 1.62, 0.38], [0.38, 0.23, 1.62]]}]}, "ground_state": {"method": "r²SCAN", "program": "dft", "energy_above_hull_meV_per_atom": 0, "magnetic_order": "none"}, "notes_on_the_results": {"notes": ["Where the gap without exact exchange is narrow or closed, as it is here, HSE06's electronic permittivity can be far off.", "The remaining notes are on the crystal's structure and ground state.", "Learned potentials relaxed some other structures of this formula and put them higher, and DFT didn't calculate them, so one may still be lower."]}, "run_times": {"this_property": ["HSE06 single point (12 atoms, 3×3×3 k-mesh): 12 s on 16 vCPUs (AMD EPYC).", "HSE06 DFPT permittivity and Born charges with their ground state (12 atoms, 3×3×3 k-mesh, 8×8×8 k-mesh for the field's response in a reduced basis, 3×3×3 k-mesh for the exact exchange in that response): 6.0 min on 16 vCPUs (AMD EPYC).", "Together these used 99 vCPU-minutes."]}}